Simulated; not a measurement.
{"formula": "Ca3Fe2Si3O12", "space_group": "Ia-3d", "property": "the elastic constants, and the bulk, shear and Young's moduli", "method": {"name": "small strains, starting from the crystal as relaxed in revPBE", "program": "our DFT code", "run_in": "revPBE", "as_run": ["Our DFT code strained the relaxed crystal, in revPBE."], "in_general": "The cell is strained slightly along each independent direction, its atoms are relaxed, and the elastic constants are read from the stresses, in the ground state's own method and magnetic order. The moduli are Hill's means for a dense polycrystal at 0 K. They say how a perfect crystal gives at first, and nothing of when it yields or breaks. Our DFT code, VASP or ABINIT gives the forces and stresses, and our own scripts fit the constants to them. Outside our DFT code they also relax the atoms, and they correct VASP's stress for its cutoff."}, "notes": ["Our DFT code strained the relaxed crystal, in revPBE."], "structure": {"cell": {"a": 12.287}, "sites": [["Ca", "24c", 0.125, 0, 0.25], ["Fe", "16a", 0, 0, 0], ["Si", "24d", 0.375, 0, 0.25], ["O", "96h", 0.0394, 0.0481, 0.6562]], "relaxed_in": "revPBE", "starting_structure": "a measured one from the Crystallography Open Database"}, "values": {"bulk_modulus_in_GPa": 125, "shear_modulus_in_GPa": 71, "Young's_modulus_in_GPa": 178}, "notes_on_the_results": {"notes": ["Elastic constants in GPa (atoms relaxed under strains of about 1%): C₁₁ = 224, C₁₂ = 75.9, C₄₄ = 68.4.", "A polycrystal, by Hill's mean: bulk modulus 125 GPa, shear modulus 70.6 GPa, Young's modulus 178 GPa, Poisson's ratio 0.26."]}, "run_times": {"this_calculation": ["Our DFT code, revPBE relaxation in a fixed cell for the elastic constants, 3 runs (160 atoms, 3×3×3 k-mesh, spin-polarised): from 4.7 min (5 steps) to 9.5 min (6 steps) on 16 vCPUs (AMD EPYC), summing to 21 min."]}}